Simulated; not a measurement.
{"formula": "ZnInF4", "space_group": "P1", "property": "effective masses", "method": {"name": "r²SCAN without spin–orbit coupling or phonons, as the bare bands' conductivity masses, averaged over each edge's carriers at 300 K", "program": "The DFT code and BoltzTraP2 26.3.1", "known_error": "We have no test on bands as narrow as its holes', whose masses depend strongly on the functional, and whose real carriers often hop as small polarons, while in our tests the electrons' masses of 12 semiconductors were 8% off HSE06's."}, "notes": ["A carrier's mass is the harmonic mean over directions.", "The distance to the next band is the least at one k-point, among the states within 0.1 eV of the edge.", "Coordinates of k are in the reciprocal axes of the conventional cell.", "The remaining notes are on the crystal's structure and ground state.", "The gap of a halide in r²SCAN is typically 25 to 35% too narrow, by our tests."], "values": {"electron_mass_mₑ": 0.94, "electron_masses_by_direction_mₑ": {"at 10° from [110]": 0.45, "at 10° from [011]": 1.3, "at 19° from [1−11]": 4.0}, "electron_density_of_states_mass_mₑ": 1.3, "effective_density_of_conduction_states_at_300_K_per_cm3": 3.7e+19, "conduction_bottom_at": "zone-boundary point k = (0.5, 0, 0)", "distance_to_the_next_conduction_band_eV": 2.43, "hole_mass_mₑ": 3.8, "hole_masses_by_direction_mₑ": {"at 11° from [1−10]": 2.2, "at 11° from [110]": 3.3, "at 5° from the normal to the ab plane": 35}, "hole_density_of_states_mass_mₑ": 6.2, "effective_density_of_valence_states_at_300_K_per_cm3": 3.8e+20, "valence_top_at": "zone-boundary point k = (0.5, 0.5, −0.5)", "distance_to_the_next_valence_band_eV": 1.68}, "structure": {"cell": {"a": 4.912, "b": 4.984, "c": 6.751, "alpha": 110.52, "beta": 101.36, "gamma": 95.63}, "sites": [["Zn", "1a", 0, 0, 0], ["Zn", "1a", 0.4452, 0.4657, 0.9308], ["In", "1a", 0.2564, 0.7707, 0.4523], ["In", "1a", 0.7116, 0.1981, 0.5235], ["F", "1a", 0.087, 0.0814, 0.7273], ["F", "1a", 0.2542, 0.3908, 0.1688], ["F", "1a", 0.3207, 0.4876, 0.6249], ["F", "1a", 0.3525, 0.8372, 0.0688], ["F", "1a", 0.6556, 0.1571, 0.9277], ["F", "1a", 0.8235, 0.5838, 0.8335], ["F", "1a", 0.8379, 0.5246, 0.4128], ["F", "1a", 0.9407, 0.9585, 0.2827]], "relaxed_in": "r²SCAN", "starting_structure": "a calculated one from the Alexandria database"}, "ground_state": {"method": "r²SCAN", "program": "dft", "energy_above_hull_meV_per_atom": 54, "magnetic_order": "none"}, "run_times": {"this_property": ["r²SCAN single point with band energies, 5 runs (12 atoms, 72 k-points): from 10 s (bands at 320 k-points) to 13 s (bands at 265 k-points) on 16 vCPUs (AMD EPYC), summing to 59 s.", "BoltzTraP2, band interpolation and Boltzmann transport (12 atoms, 2 bands, 732 irreducible k-points): 16 s on 4 vCPUs (AMD EPYC).", "Together these used 17 vCPU-minutes."]}}